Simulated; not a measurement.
{"formula": "AgCuAl2S4", "space_group": "I-42m", "property": "point defect", "of": {"defect": "Mn on Cu's site"}, "method": {"name": "HSE06 supercell at one k-point, with the atoms held where r²SCAN left them after a search in PBEsol, and corrected for its size", "program": "VASP 6.6.1, with our DFT code for the band gap and the permittivities, and pydefect 0.10.1 for the correction", "known_error": "Twelve levels of V to Ni in five semiconductors, none an oxide or halide, lay 0.2 eV too near the valence band on average and up to 0.75."}, "notes": ["Charges from +4 to −4 were calculated, in a supercell of 48 atoms whose images lie 10.1 Å apart. There, at one mean-value k-point, away from Γ, VASP relaxed 47 defect structures with PBEsol, and then, with r²SCAN, the best at each charge that the defect held. A relaxation stops, often at its first step in the second functional, once it is predicted to gain under 4 meV more in the first or 8 meV in the second, and that gain is counted. One that runs out of steps may have up to 50 meV left. The size correction (after Kumagai and Oba) uses a static permittivity of 7.4 to 7.9 by axis.", "VASP then ran HSE06 on five of the defect's structures and on the perfect cell, with the atoms held. Those are the states that were stable in r²SCAN or might become so, with any other spin that lay lowest in PBEsol but that neither of the two could hold, and the hybrid hasn't tested any other charge. The valence-band top is the perfect cell's highest level, moved by r²SCAN's step from its k-point to the true top, and the gap of 2.6 eV is HSE06's by our DFT code.", "Where Mn has a partly filled d or f shell, its levels are less sure, since its structures and spins come from semilocal functionals, and a hybrid too can misplace such a shell.", "Only the nearest neighbours are listed, so longer bonds may be left out.", "The remaining notes are on the crystal's structure and ground state.", "r²SCAN puts Cu's and Ag's filled d levels too high, so such a compound's gap is typically 0.6 to 1.1 eV too narrow, and can close."], "caution": "Some of these results are doubtful; see the notes after them.", "values": {"host_band_gap_eV": 2.58, "stable_charges": [1, 0], "further_charges_may_be_stable": true, "transition_levels": [{"charges": "+1/0", "above_valence_band_eV": null, "below_conduction_band_eV": null}]}, "structure": {"cell": {"a": 5.307, "c": 11.192}, "sites": [["Ag", "2a", 0, 0, 0], ["Cu", "2b", 0, 0, 0.5], ["Al", "4d", 0, 0.5, 0.25], ["S", "8i", 0.2329, 0.2329, 0.3651]], "relaxed_in": "r²SCAN", "starting_structure": "a calculated one from the Alexandria database"}, "ground_state": {"method": "r²SCAN", "program": "our DFT code", "energy_above_hull_meV_per_atom": 39, "magnetic_order": "none"}, "notes_on_the_results": {"notes": ["As the Fermi level rises through the gap, the defect's charge goes from +1 to 0. (+1/0) isn't settled: at a charge of 0, a further electron may well be held like the one before it, but this method can't show by how much. It isn't known whether the defect can turn negative.", "Counting from the valence-band top, the study from r²SCAN's energies, in the same gap, has (+1/0) at 2.48 eV.", "At a charge of +1, with five unpaired electrons and 97% of the atoms' spin on one Mn, it has 4 S at 2.39 Å, where Cu had 4 S at 2.31 Å.", "In HSE06 some of the charge is in a band at a charge of +2, so that state is left out.", "These further numbers aren't settled. By HSE06's own states, at +2, +1, 0, −1 and −2, (+1/0) lies 0.04 eV inside the conduction band.", "HSE06 often makes so wide a gap too narrow, by a few tenths of an eV or, in the widest, by over 2 eV, so levels may lie further from one edge or both than is given, and one just inside the true gap may be missed."]}, "run_times": {"this_property": ["Our DFT code, r²SCAN single point (8 atoms, 75 k-points): 5 s on 4 vCPUs (Intel Xeon 6975P-C).", "Our DFT code, HSE06 single point with band energies (8 atoms, 75 k-points, bands at 2 k-points): 33 s on 16 vCPUs (AMD EPYC).", "Our DFT code, r²SCAN single point with band energies (8 atoms, 147 k-points, bands at 4 k-points): 4 s on 4 vCPUs (Intel Xeon 6975P-C).", "Our DFT code, r²SCAN DFPT Γ-point phonons, permittivity and Born charges with their ground state (8 atoms, 5×5×5 k-mesh, further k-points of its own for the field's response): 32 s on 16 vCPUs (AMD EPYC).", "pydefect, finite-size charge corrections, 54 runs: 2 to 3 s each on 4 vCPUs, summing to 2.0 min.", "Its runs, timed or not, include those on the perfect crystal, and the semilocal search for the defect's structures."]}}